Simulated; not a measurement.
{"formula": "Zr3Pd2In", "space_group": "P4/mmm", "property": "plasma frequency and Fermi velocity", "method": {"name": "r²SCAN", "program": "The DFT code and BoltzTraP2 26.3.1", "known_error": "In our tests on 28 metals, its plasma frequencies missed the measured ones by 13% in the median and were mostly too high, most of all in the magnets Fe and FeSn, at 1.7 and 2.6 times the measured."}, "notes": ["BoltzTraP2 interpolated the bands from 429 irreducible k-points. The sums over the Fermi surface are at 300 K, without spin–orbit coupling. The plasma frequency is Drude's, unscreened. All electrons are taken to have one mean free path λ, which isn't calculated. Correlations that make electrons heavier are left out."], "structure": {"cell": {"a": 3.202, "c": 11.552}, "sites": [["Zr", "1a", 0, 0, 0], ["Zr", "2g", 0, 0, 0.3115], ["Pd", "2h", 0.5, 0.5, 0.1457], ["In", "1d", 0.5, 0.5, 0.5]], "relaxed_in": "r²SCAN", "starting_structure": "a calculated one from the Alexandria database"}, "values": {"plasma_frequency_eV": 4.2, "rms_fermi_velocity_1e5_m_per_s": 4.14, "resistivity_times_mean_free_path_1e-16_ohm_m2": 12.7, "lowest_plasma_frequency_eV": 3.69, "highest_plasma_frequency_eV": 4.44, "resistivity_times_mean_free_path_along_best_axis_1e-16_ohm_m2": 11.0, "resistivity_times_mean_free_path_along_worst_axis_1e-16_ohm_m2": 18.1}, "ground_state": {"method": "r²SCAN", "program": "dft", "energy_above_hull_meV_per_atom": 91, "magnetic_order": "none"}, "notes_on_the_results": {"notes": ["The plasma frequency is 4.44 eV in the ab plane and 3.69 along c, with a root mean square of 4.20. On their own k-mesh, these sums have 0.78 states per eV and atom at the Fermi level.", "The resistivity times λ is 11.0 × 10⁻¹⁶ Ω m² in the ab plane and 18.1 along c, with a harmonic mean of 12.7."]}, "run_times": {"this_property": ["r²SCAN single point with band energies, 2 runs (6 atoms, 392 k-points): 16 s (bands at 72 k-points) and 17 s (bands at 168 k-points) on 4 vCPUs (AMD EPYC).", "r²SCAN single point with band energies, 3 runs (6 atoms, 392 k-points): from 10 s (bands at 429 k-points) to 13 s (bands at 320 k-points) on 16 vCPUs (AMD EPYC), summing to 35 s.", "BoltzTraP2, band interpolation and Boltzmann transport, 3 runs (6 atoms, 7 bands): from 5 s (72 irreducible k-points) to 7 s (429 irreducible k-points) on 4 vCPUs (AMD EPYC), summing to 18 s.", "Together these used 13 vCPU-minutes."]}}